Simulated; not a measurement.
{"formula": "C11H5AuCl2F5N", "space_group": "P-1", "property": "orbital make-up of the electronic states", "method": {"name": "r²SCAN+rVV10, with Löwdin's projections of the states", "program": "our DFT code", "known_error": "In our tests on 61 crystals, our DFT code and VASP agreed within 0.05 eV on a centre and 1 point on a share nine times in ten, but another choice of orbitals often changes a share by 10 to 60% of itself, and typically moves a centre by 0.1 eV, or by 0.3 for an early metal's d and 0.7 for a metal's p."}, "notes": ["Our DFT code projects the states on free atoms' orbitals, made orthogonal by Löwdin's method, and our own script averages over energy, so counts and shares are approximate.", "A shell's centre is the mean energy of the middle 80% of its filled states, over all its element's atoms, and its marks are the means around their 10% and 90% points. Its count includes its share of the bonds, so a formally empty shell has one too.", "Energies are from the valence-band top, and states are counted down to −12 eV. A shell may have gaps between its marks, so its centre is a mean and needn't be a level. Weight in a distant band can pull a mark far out, and the centre too.", "The shares of the highest filled and the lowest empty state are means over any states that are degenerate with them. Those within 0.3 eV can differ, since a flatter band nearby can outweigh that state.", "The rest of the states lies in shells that aren't named, such as most elements' outer s, or in no orbital, as between the atoms. Most metals' empty p shells aren't projected on, so their neighbours' counts and shares take in part of that weight.", "These states are calculated without spin–orbit coupling, which would split Au 5d.", "The remaining notes are on the crystal's structure and ground state.", "In a crystal of molecules, the gap in r²SCAN+rVV10 was typically 35 to 45% narrower than by G₀W₀ in our tests."], "caution": "Some of these results are doubtful; see the notes after them.", "values": {"filled_shells": {"N 2p": {"electrons_per_atom": 3.6, "centre_eV": -4.98, "lower_mark_eV": -10.2, "upper_mark_eV": -1.7}, "H 1s": {"electrons_per_atom": 0.7, "centre_eV": -5.79, "lower_mark_eV": -10.0, "upper_mark_eV": -3.0}, "Au 5d": {"electrons_per_atom": 9.0, "centre_eV": -3.6, "lower_mark_eV": -5.9, "upper_mark_eV": -1.2}, "C 2p": {"electrons_per_atom": 2.6, "centre_eV": -5.13, "lower_mark_eV": -10.1, "upper_mark_eV": -0.7}, "Cl 3p": {"electrons_per_atom": 5.4, "centre_eV": -1.52, "lower_mark_eV": -4.5, "upper_mark_eV": -0.3}, "F 2p": {"electrons_per_atom": 5.2, "centre_eV": -6.02, "lower_mark_eV": -9.3, "upper_mark_eV": -3.2}}, "shares_within_0.3_eV_of_the_valence_band_top_percent": {"C 2p": 46, "Cl 3p": 30, "F 2p": 15, "Au 5d": 7, "the rest": 1}, "shares_within_0.3_eV_of_the_conduction_band_bottom_percent": {"Cl 3p": 34, "Au 5d": 30, "C 2p": 13, "N 2p": 4, "F 2p": 2, "H 1s": 1, "the rest": 16}, "shares_of_the_highest_filled_state_percent": {"Cl 3p": 76, "Au 5d": 20, "C 2p": 3, "the rest": 1}, "shares_of_the_lowest_empty_state_percent": {"Cl 3p": 33, "Au 5d": 30, "C 2p": 13, "N 2p": 4, "F 2p": 2, "H 1s": 1, "the rest": 17}}, "structure": {"cell": {"a": 7.505, "b": 7.643, "c": 12.829, "alpha": 82.63, "beta": 75.56, "gamma": 63.09}, "sites": [["N", "2i", 0.1756, 0.2272, 0.1379], ["H", "2i", 0.0053, 0.0833, 0.1257], ["H", "2i", 0.0091, 0.191, 0.4453], ["H", "2i", 0.1112, 0.9435, 0.677], ["H", "2i", 0.2411, 0.3489, 0.3622], ["H", "2i", 0.3382, 0.37, 0.1625], ["Au", "2i", 0.2637, 0.2515, 0.9679], ["C", "2i", 0.0114, 0.8732, 0.7085], ["C", "2i", 0.052, 0.1413, 0.1811], ["C", "2i", 0.0564, 0.2007, 0.3587], ["C", "2i", 0.1852, 0.2884, 0.3131], ["C", "2i", 0.2356, 0.2634, 0.7391], ["C", "2i", 0.2413, 0.3002, 0.2021], ["C", "2i", 0.2973, 0.2707, 0.6279], ["C", "2i", 0.3485, 0.273, 0.807], ["C", "2i", 0.4098, 0.6989, 0.3518], ["C", "2i", 0.4761, 0.2888, 0.5821], ["C", "2i", 0.4739, 0.7073, 0.2408], ["Cl", "2i", 0.238, 0.5577, 0.9834], ["Cl", "2i", 0.2944, 0.9444, 0.948], ["F", "2i", 0.0614, 0.2467, 0.7783], ["F", "2i", 0.1853, 0.2606, 0.5644], ["F", "2i", 0.2377, 0.6798, 0.3954], ["F", "2i", 0.3559, 0.6974, 0.1816], ["F", "2i", 0.4621, 0.7053, 0.5249]], "relaxed_in": "r²SCAN+rVV10", "starting_structure": "a measured one from the Crystallography Open Database"}, "ground_state": {"method": "r²SCAN+rVV10", "program": "our DFT code", "energy_above_hull_meV_per_atom": 318, "magnetic_order": "none"}, "notes_on_the_results": {"notes": ["What a shell has below the lowest energy that is counted, as in the 2s bands of N, O and F, is left out, so its count can be short. That limit may run through a band here, so the marks and centres of N 2p, H 1s and C 2p may depend on it."]}, "run_times": {"this_property": ["Our DFT code, r²SCAN+rVV10 single point with density of states (50 atoms, 48 k-points, 360-point k-mesh for the density of states): 2.1 min on 16 vCPUs (AMD EPYC)."]}}